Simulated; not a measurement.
{"subject": "ZnO with Ti on 6.25% of the Zn sites (2.6×10²¹ cm⁻³)", "series": ["Dopants on 6.25% of the Zn sites of ZnO (2.6×10²¹ cm⁻³)", "Ti on Zn in ZnO"], "host": {"name": "ZnO", "space_group": "P6_3mc", "conventional_vectors_ang": {"a": [3.235, 0.0, 0.0], "b": [-1.618, 2.802, 0.0], "c": [0.0, 0.0, 5.212]}, "about": "Its lattice was relaxed beforehand in our DFT code, with r²SCAN.", "conduction_edge_at": "Γ", "valence_edge_at": "Γ"}, "cell": {"about": "One neutral dopant in a periodic cell with the undoped lattice, so the dopants form an ordered array, all of them substitutional, with no pairs, clusters or compensating defects. It doesn't show whether so much can be dissolved, or how much of it would be active in a real sample. In particular, one neutral dopant can't form a negative DX centre by taking another's electron.", "formula": "Zn15O16Ti", "nearest_dopants_apart_ang": 6.5, "vectors_ang": [[6.471, 0.0, 0.0], [3.235, 5.604, 0.0], [0.0, 0.0, 10.423]]}, "structure": {"method": "r²SCAN in VASP 6.6.1 (our patched build), on a k-mesh of 4×4×4, shifted off Γ, with our own optimiser. PBEsol first relaxed 6 starts with no symmetry in a cell of 72 atoms: the dopant on its site, with its neighbours moved out or in, with a bond broken in either of two ways, and shaken. r²SCAN then relaxed the lowest few there, each with the symmetry that it nearly had, and the best once more with no symmetry and a bond stretched. That search was repeated in a cell of 32 atoms, where free electrons cost more, and its best form, if new, was tried too. The lowest, and up to five others that might be lower at this concentration, were then relaxed in this cell. A form with less symmetry is taken only if it's lower by about 0.03 eV. In r²SCAN, a dopant whose valence differs from the replaced atom's began with a moment, and unless one is given lost it, or was lower without it. A hybrid's own relaxation, which wasn't run, might trap a carrier that this leaves free.", "known_error": "The search can miss a lower form for a dopant with two or more spare electrons. ", "site": "Zn site, beside 4 O", "point_group": "m", "keeps_the_site's_symmetry": false, "dopant's_move_ang": 0.12, "bonds_ang": ["O 1.913", "O 1.952", "O 1.952", "O 1.972"], "moment_bohr_magnetons": 1.03, "the_replaced_atom's_bonds_ang": ["O 1.971", "O 1.971", "O 1.971", "O 1.978"], "atoms_near_the_dopant_ang": ["Ti 0.000 0.000 0.000", "O 1.601 -0.925 -0.491", "O -1.662 -0.875 -0.531", "O -0.073 1.876 -0.531", "O 0.001 -0.001 1.972", "O -0.030 0.017 -3.045", "Zn 1.612 -0.931 -2.549", "Zn -1.683 -0.920 -2.562", "Zn -0.045 1.918 -2.562", "Zn 3.208 0.067 0.149", "Zn 1.546 -2.811 0.149"], "other_forms": [{"energy_over_it_eV": 0.12, "site": "Zn site, beside 4 O", "point_group": "3m", "keeps_the_site's_symmetry": true, "dopant's_move_ang": 0.06, "bonds_ang": ["O 1.944", "O 1.944", "O 1.944", "O 1.950"], "moment_bohr_magnetons": 1.06}], "notes": ["Another site or form lies close, and the other methods might prefer it."]}, "lattice_strain": {"method": "r²SCAN in VASP 6.6.1 (our patched build): the doped cell's stress, less the undoped cell's and corrected for the plane waves' cutoff and the forces left on its atoms, over the host's stiffness. This is the strain that would free the cell, to first order, averaged over the dopant's orientations. It includes the free carriers' own effect. The bands below are at the undoped lattice, and the gap's further change is the undoped host's under this strain, in r²SCAN.", "known_error": "Against measured lattices, for 17 dopants in Si, Ge, diamond, GaAs, GaSb and two oxides, the median error in the strain over the dopants' density was 0.25 Å³, or 9%, with every sign right, which passed our check. In those oxides, Nb's in SrTiO₃ was 1% too large, and Sn's in In₂O₃ 37% too small. It has no layered host.", "mean_linear_strain_percent": 0.506, "by_axis_percent": {"across c": 0.722, "along c": 0.075}, "linear_strain_over_the_dopants'_density_ang3": 1.91, "gap's_further_change_eV": -0.015}, "bands": {"method": "Each method is a self-consistent run in VASP 6.6.1 (our patched build) on the structure above, with a Gaussian smearing of 0.08 eV and no spin–orbit coupling. Our own script unfolds its orbitals by projecting them on the host's Bloch states. A doped cell's band edge is where most of the weight of the host's edge state has gone, so the dopant's own states may lie in the gap beyond it. Where the dopant splits degenerate states, an edge or valley is the mean of those that fold onto one k-point of the cell. Changes are from the same cell with no dopant, and an edge's own shift is against the mean potential at the cores of the host's atoms beyond the dopant's neighbours. A share on an atom is that of the weight within all the atoms' spheres. Carriers count as free where over half of their orbital (or 35%, if that gives a whole number of them) lies on the host's few states nearest the edge, or nearly all on its nearest dozen, and the edge itself holds some. Two filled orbitals that share one such state evenly count as one. The plane waves reach 430 eV, with the PAW files O_GW, Ti_sv and Zn_GW. The undoped host's Fermi surface for that many carriers comes from fine k-meshes of its primitive cell, in the same method, at 0 K, and gives the rigid bands' values. The unfolded band's shift and slope at one pair of k-points then give the values with the dopant, and those with the same carriers in a uniform background in its place. Those points lie away from the array's Bragg planes, on HSE06's surface for the nearest of 0.5, 1, 2 or 3 carriers in the cell. An ordered array also slows an orbital just by mixing in the host's states that it folds nearby, as a random alloy wouldn't. So the slope is divided by that which the same mixture of up to 14 of the nearest would have in the rigid bands. The Fermi level and the edges keep the array's repulsion between those states, except among nearly level ones, whose mean is taken. The optical mass is ne²/ε₀ωp², with ωp unscreened, so a measured plasma edge lies lower by about √ε∞. It has no enhancement by phonons. None of these functionals has the carriers' dynamical screening, which narrows a real doped crystal's gap, and only the hybrid has part of their exchange. The absorption edge is the lowest vertical transition that the carriers don't block, whether or not it's allowed, with no excitons or band tails. The band that holds no carriers is taken to shift as its edge does. The array folds host states near the conduction edge onto each other, and the dopant's self-consistent potential mixes them. The scattering potential is the root-mean-square matrix element between those that first become nearly level, about 1.05 eV from the edge and 0.60 Å⁻¹ apart, times the cell's volume. Where a second band is nearly level at the same wavevector, the mean includes the element with it too, which may be zero by symmetry. In the Born approximation the rate of scattering between them goes as its square. It isn't a mobility, and says nothing of scattering between other states. It's left out where the dopant mixes them strongly with further levels. Levels are from the doped cell's valence edge, and their ranges are over the k-points that were run. The dopant's own are the states with over a quarter of their weight on it, within the energies that were looked at.", "known_error": "The masses missed our check against measured plasma energies: for 10 pairs of host and dopant, HSE06's median error was 32%, and the meta-GGAs' 19 to 34%. In HSE06, Mo in In₂O₃ got no mass, and counts as a miss. P in Ge was within 1%, Sn in In₂O₃ about 10% too light, C in GaAs 45% too heavy, and Nb in SrTiO₃ 65% too light. Two labs' masses for Al in ZnO themselves differ by a factor of 1.8. The rise of the absorption edge, or of the Fermi level over the valence edge, missed our check: for 10 donors in oxides and GaN, HSE06's was always above the measured one, by a median of 0.24 eV, or 82%, and the meta-GGAs' by 0.23 to 0.29 eV. It had the right order in 39 of the 41 pairs of one lab's samples that differ by over 0.05 eV. The gap's narrowing by carriers missed our check: for Si in β-Ga₂O₃ and Zn in GaAs, HSE06 gave only about 12% of that inferred from measurements, and the meta-GGAs about 5%. Which of a dopant's carriers are bound, and its own levels, weren't checked against measurements, and one dopant in a cell can't be a mixture of charge states. Mo on 6.25% of In₂O₃'s In sites has no free electrons here in HSE06, though measured Mo-doped films have 2 to 5×10²⁰ cm⁻³. In our tests on F in ZnO and Al in Si, a cutoff of 620 eV with finer grids moved the meta-GGAs' change of gap, Fermi level and mass by at most 1%. For Al in 54 atoms of Si, a finer k-mesh moved HSE06's by 3%, 1% and under 1%. The array's shape matters. For 147 dopants in two shapes of cell, scaled to one concentration, r²SCAN's change of gap differed by a median of 0.012 eV (28% of it), and for one in ten by over 0.04 eV, or more than its own size. Between two shapes of cell, for 120 donors and acceptors in r²SCAN, the dopant's effect on the Fermi level differed by a median of 0.006 eV (2% of its depth), and for one in ten by over 0.04 eV (9%). Its effect on the mass differed by under 4% of the mass for nine in ten. ", "HSE06, a screened hybrid": {"k_mesh": "3×3×3, through Γ", "spin": "It was started with a moment, and the array's moments are all parallel. An edge's level is the two spins' mean.", "outcome": "Each dopant gives 1 free electron to the host's conduction band, or 2.6×10²¹ cm⁻³.", "moment_bohr_magnetons": {"in_the_dopant's_sphere": 0.89, "in_its_neighbours'": 0.01}, "undoped_gap_eV": 2.514, "gap_change_eV": -0.187, "conduction_edge": {"shift_eV": -0.226, "weight_kept_percent": 96, "on_the_dopant_percent": 1.8, "minority_spin_over_majority_eV": 0.1}, "valence_edge": {"shift_eV": -0.039, "weight_kept_percent": 75, "on_the_dopant_percent": 0.2, "split_in_the_majority_spin_between": [{"shift_eV": -0.62, "weight_percent": 8}, {"shift_eV": -0.045, "weight_percent": 74}], "minority_spin_over_majority_eV": 0.012}, "free_electrons": {"with_the_dopant": {"fermi_level_above_the_conduction_edge_eV": 1.762, "fermi_level_above_the_valence_edge_eV": 4.089, "absorption_edge's_rise_eV": 1.797, "optical_mass_in_electron_masses": 0.547, "unscreened_plasma_energy_eV": 2.58}, "undoped_in_a_uniform_background": {"gap_change_eV": -0.273, "fermi_level_above_the_conduction_edge_eV": 1.854, "absorption_edge's_rise_eV": 1.816, "optical_mass_in_electron_masses": 0.53, "unscreened_plasma_energy_eV": 2.62}, "undoped_with_rigid_bands": {"fermi_level_above_the_conduction_edge_eV": 1.76, "absorption_edge's_rise_eV": 1.995, "optical_mass_in_electron_masses": 0.55, "optical_mass_by_axis": {"across c": 0.557, "along c": 0.537}, "unscreened_plasma_energy_eV": 2.57, "states_at_the_fermi_level_per_eV_cm3": 3.1e+21}}, "band_at_the_fermi_surface": {"slope_over_the_undoped_band's": 1.01, "with_only_the_seven_nearest_put_down_to_the_array": 1.0, "with_the_array's_own_slowing": 1.0, "weight_kept_percent": 94, "on_the_dopant_percent": 3.5, "mostly_in_its_shell": "d", "on_the_replaced_atom_when_undoped_percent": 2.7}, "scattering_potential_for_electrons_eV_ang3": 13.0, "dopant's_own_levels": [{"shell": "d", "lies": "in the gap", "spin": "majority", "mean_eV": 2.27, "range_eV": [2.23, 2.33], "filled_percent": 100, "on_the_dopant_percent": 84}, {"shell": "d", "lies": "in the conduction band", "spin": "majority", "mean_eV": 5.18, "range_eV": [5.03, 5.48], "filled_percent": 0, "on_the_dopant_percent": 74}, {"shell": "d", "lies": "in the conduction band", "spin": "majority", "mean_eV": 5.19, "range_eV": [5.12, 5.24], "filled_percent": 0, "on_the_dopant_percent": 83}], "energies_looked_at_eV": [-1.2, 5.8]}, "r²SCAN, a meta-GGA": {"k_mesh": "6×6×6, shifted off Γ", "spin": "It was started with a moment, and the array's moments are all parallel. An edge's level is the two spins' mean.", "outcome": "Each dopant gives 1 free electron to the host's conduction band, or 2.6×10²¹ cm⁻³.", "moment_bohr_magnetons": {"cell": 1.0, "in_the_dopant's_sphere": 0.87, "in_its_neighbours'": 0.0}, "undoped_gap_eV": 1.232, "gap_change_eV": 0.028, "conduction_edge": {"shift_eV": 0.006, "weight_kept_percent": 96, "on_the_dopant_percent": 1.8, "minority_spin_over_majority_eV": 0.022}, "valence_edge": {"shift_eV": -0.023, "weight_kept_percent": 74, "on_the_dopant_percent": 0.2, "split_in_the_majority_spin_between": [{"shift_eV": -0.592, "weight_percent": 8}, {"shift_eV": -0.024, "weight_percent": 73}], "minority_spin_over_majority_eV": 0.002}, "free_electrons": {"with_the_dopant": {"fermi_level_above_the_conduction_edge_eV": 1.687, "fermi_level_above_the_valence_edge_eV": 2.948, "absorption_edge's_rise_eV": 1.938, "optical_mass_in_electron_masses": 0.62, "unscreened_plasma_energy_eV": 2.43}, "undoped_in_a_uniform_background": {"gap_change_eV": -0.057, "fermi_level_above_the_conduction_edge_eV": 1.785, "absorption_edge's_rise_eV": 1.954, "optical_mass_in_electron_masses": 0.583, "unscreened_plasma_energy_eV": 2.5}, "undoped_with_rigid_bands": {"fermi_level_above_the_conduction_edge_eV": 1.769, "absorption_edge's_rise_eV": 1.994, "optical_mass_in_electron_masses": 0.584, "optical_mass_by_axis": {"across c": 0.592, "along c": 0.57}, "unscreened_plasma_energy_eV": 2.5, "states_at_the_fermi_level_per_eV_cm3": 3.3e+21}, "rigid_bands'_change_with_spin_orbit_coupling": {"fermi_level's_depth_eV": 0.0, "optical_mass_percent": 0}}, "band_at_the_fermi_surface": {"slope_over_the_undoped_band's": 0.94, "with_only_the_seven_nearest_put_down_to_the_array": 0.94, "with_the_array's_own_slowing": 0.94, "weight_kept_percent": 88, "on_the_dopant_percent": 8.9, "mostly_in_its_shell": "d", "on_the_replaced_atom_when_undoped_percent": 2.6}, "scattering_potential_for_electrons_eV_ang3": 20.0, "dopant's_own_levels": [{"shell": "d", "lies": "in the conduction band", "spin": "majority", "mean_eV": 2.68, "range_eV": [2.52, 2.83], "filled_percent": 100, "on_the_dopant_percent": 82}, {"shell": "d", "lies": "in the conduction band", "spin": "majority", "mean_eV": 3.48, "range_eV": [3.2, 4.09], "filled_percent": 0, "on_the_dopant_percent": 75}, {"shell": "d", "lies": "in the conduction band", "spin": "minority", "mean_eV": 4.08, "range_eV": [3.83, 4.18], "filled_percent": 0, "on_the_dopant_percent": 76}, {"shell": "d", "lies": "in the conduction band", "spin": "majority", "mean_eV": 4.53, "range_eV": [4.06, 5.2], "filled_percent": 0, "on_the_dopant_percent": 60}], "energies_looked_at_eV": [-1.2, 4.8]}, "TASK, a meta-GGA made for band gaps": {"k_mesh": "6×6×6, shifted off Γ", "spin": "It was started with a moment, and the array's moments are all parallel. An edge's level is the two spins' mean.", "outcome": "Each dopant gives 1 free electron to the host's conduction band, or 2.6×10²¹ cm⁻³.", "moment_bohr_magnetons": {"cell": 1.09, "in_the_dopant's_sphere": 1.03, "in_its_neighbours'": -0.12}, "undoped_gap_eV": 2.068, "gap_change_eV": -0.042, "conduction_edge": {"shift_eV": -0.057, "weight_kept_percent": 96, "on_the_dopant_percent": 1.9, "minority_spin_over_majority_eV": 0.087}, "valence_edge": {"shift_eV": -0.015, "weight_kept_percent": 74, "on_the_dopant_percent": 0.2, "split_in_the_majority_spin_between": [{"shift_eV": -0.609, "weight_percent": 8}, {"shift_eV": -0.016, "weight_percent": 73}], "minority_spin_over_majority_eV": 0.003}, "free_electrons": {"undoped_in_a_uniform_background": {"gap_change_eV": -0.145, "fermi_level_above_the_conduction_edge_eV": 1.741, "absorption_edge's_rise_eV": 1.827, "optical_mass_in_electron_masses": 0.556, "unscreened_plasma_energy_eV": 2.56}, "undoped_with_rigid_bands": {"fermi_level_above_the_conduction_edge_eV": 1.711, "absorption_edge's_rise_eV": 1.943, "optical_mass_in_electron_masses": 0.559, "optical_mass_by_axis": {"across c": 0.567, "along c": 0.545}, "unscreened_plasma_energy_eV": 2.55, "states_at_the_fermi_level_per_eV_cm3": 3.2e+21}}, "scattering_potential_for_electrons_eV_ang3": 24.0, "dopant's_own_levels": [{"shell": "d", "lies": "in the conduction band", "spin": "majority", "mean_eV": 2.98, "range_eV": [2.91, 3.08], "filled_percent": 100, "on_the_dopant_percent": 84}, {"shell": "d", "lies": "in the conduction band", "spin": "majority", "mean_eV": 3.81, "range_eV": [3.43, 4.55], "filled_percent": 3, "on_the_dopant_percent": 79}, {"shell": "d", "lies": "in the conduction band", "spin": "majority", "mean_eV": 4.88, "range_eV": [4.39, 5.55], "filled_percent": 0, "on_the_dopant_percent": 67}], "energies_looked_at_eV": [-1.2, 5.5], "notes": ["We couldn't follow the unfolded band at the sampled k-points, where the dopant mixes strongly with it or another band crosses it, so it's given no Fermi level or mass."]}, "LAK, a meta-GGA made for gaps and bonding": {"k_mesh": "6×6×6, shifted off Γ", "spin": "It was started with a moment, and the array's moments are all parallel. An edge's level is the two spins' mean.", "outcome": "Each dopant gives 1 free electron to the host's conduction band, or 2.6×10²¹ cm⁻³.", "moment_bohr_magnetons": {"cell": 1.02, "in_the_dopant's_sphere": 0.88, "in_its_neighbours'": 0.01}, "undoped_gap_eV": 1.464, "gap_change_eV": 0.046, "conduction_edge": {"shift_eV": 0.024, "weight_kept_percent": 96, "on_the_dopant_percent": 2.0, "minority_spin_over_majority_eV": 0.023}, "valence_edge": {"shift_eV": -0.022, "weight_kept_percent": 74, "on_the_dopant_percent": 0.2, "split_in_the_majority_spin_between": [{"shift_eV": -0.594, "weight_percent": 8}, {"shift_eV": -0.023, "weight_percent": 73}], "minority_spin_over_majority_eV": 0.002}, "free_electrons": {"with_the_dopant": {"fermi_level_above_the_conduction_edge_eV": 1.648, "fermi_level_above_the_valence_edge_eV": 3.159, "absorption_edge's_rise_eV": 1.916, "optical_mass_in_electron_masses": 0.605, "unscreened_plasma_energy_eV": 2.46}, "undoped_in_a_uniform_background": {"gap_change_eV": -0.026, "fermi_level_above_the_conduction_edge_eV": 1.746, "absorption_edge's_rise_eV": 1.945, "optical_mass_in_electron_masses": 0.578, "unscreened_plasma_energy_eV": 2.51}, "undoped_with_rigid_bands": {"fermi_level_above_the_conduction_edge_eV": 1.737, "absorption_edge's_rise_eV": 1.962, "optical_mass_in_electron_masses": 0.579, "optical_mass_by_axis": {"across c": 0.585, "along c": 0.567}, "unscreened_plasma_energy_eV": 2.51, "states_at_the_fermi_level_per_eV_cm3": 3.3e+21}}, "band_at_the_fermi_surface": {"slope_over_the_undoped_band's": 0.96, "with_only_the_seven_nearest_put_down_to_the_array": 0.96, "with_the_array's_own_slowing": 0.95, "weight_kept_percent": 92, "on_the_dopant_percent": 5.6, "mostly_in_its_shell": "d", "on_the_replaced_atom_when_undoped_percent": 2.7}, "scattering_potential_for_electrons_eV_ang3": 18.0, "dopant's_own_levels": [{"shell": "d", "lies": "in the conduction band", "spin": "majority", "mean_eV": 2.64, "range_eV": [2.52, 2.73], "filled_percent": 100, "on_the_dopant_percent": 82}, {"shell": "d", "lies": "in the conduction band", "spin": "majority", "mean_eV": 3.61, "range_eV": [3.39, 4.25], "filled_percent": 0, "on_the_dopant_percent": 74}, {"shell": "d", "lies": "in the conduction band", "spin": "minority", "mean_eV": 4.27, "range_eV": [3.94, 4.54], "filled_percent": 0, "on_the_dopant_percent": 75}, {"shell": "d", "lies": "in the conduction band", "spin": "majority", "mean_eV": 4.6, "range_eV": [3.55, 5.43], "filled_percent": 0, "on_the_dopant_percent": 62}], "energies_looked_at_eV": [-1.2, 5.0]}}, "run_times": ["PBEsol relaxation of a doped cell in VASP, 6 runs (72 atoms): 463 to 1,464 s each on 16 vCPUs (AMD EPYC).", "r²SCAN relaxation of a doped cell in VASP, 11 runs (32 to 72 atoms): 346 to 6,616 s each on 32 vCPUs (AMD EPYC).", "PBEsol relaxation of a doped cell in VASP, 6 runs (32 atoms): 153 to 673 s each on 8 vCPUs (AMD EPYC, Intel Xeon).", "r²SCAN relaxation of a doped cell in VASP, 4 runs (32 atoms): 870 to 2,435 s each on 16 vCPUs (AMD EPYC).", "r²SCAN stress of the doped cell in VASP (32 atoms): 2,966 s on 32 vCPUs (AMD EPYC).", "r²SCAN stress of the undoped cell in VASP (32 atoms): 1,227 s on 16 vCPUs (AMD EPYC).", "r²SCAN bands of the doped cell in VASP (32 atoms): 1,429 s on 32 vCPUs (AMD EPYC).", "r²SCAN bands of the undoped cell in VASP (32 atoms): 494 s on 16 vCPUs (AMD EPYC).", "r²SCAN bands of the undoped cell with carriers in a uniform background in VASP (32 atoms): 445 s on 16 vCPUs (AMD EPYC).", "TASK bands of the doped cell in VASP (32 atoms): 2,859 s on 32 vCPUs (AMD EPYC).", "TASK bands of the undoped cell in VASP (32 atoms): 482 s on 16 vCPUs (AMD EPYC).", "TASK bands of the undoped cell with carriers in a uniform background in VASP (32 atoms): 405 s on 16 vCPUs (Intel Xeon).", "LAK bands of the doped cell in VASP (32 atoms): 1,321 s on 32 vCPUs (AMD EPYC).", "LAK bands of the undoped cell in VASP (32 atoms): 256 s on 16 vCPUs (AMD EPYC).", "LAK bands of the undoped cell with carriers in a uniform background in VASP (32 atoms): 278 s on 16 vCPUs (AMD EPYC).", "HSE06 bands of the doped cell in VASP (32 atoms): 6,318 s on 32 vCPUs (Intel Xeon).", "HSE06 bands of the undoped cell in VASP (32 atoms): 2,194 s on 32 vCPUs (Intel Xeon).", "HSE06 bands of the undoped cell with carriers in a uniform background in VASP (32 atoms): 1,983 s on 32 vCPUs (AMD EPYC)."]}